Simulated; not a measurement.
{"formula": "HfNi7", "space_group": "Fm-3m", "property": "orbital make-up of the electronic states", "method": {"name": "r²SCAN, with Löwdin's projections of the states", "program": "our DFT code", "known_error": "In our tests on 61 crystals, our DFT code and VASP agreed within 0.05 eV on a centre and 1 point on a share nine times in ten, but another choice of orbitals often changes a share by 10 to 60% of itself, and typically moves a centre by 0.1 eV, or by 0.3 for an early metal's d and 0.7 for a metal's p."}, "notes": ["Our DFT code projects the states on free atoms' orbitals, made orthogonal by Löwdin's method, and our own script averages over energy, so counts and shares are approximate.", "A shell's centre is the mean energy of the middle 80% of its filled states, over all its element's atoms, and its marks are the means around their 10% and 90% points. Its count includes its share of the bonds, so a formally empty shell has one too.", "Energies are from the Fermi level, and states are counted down to −12 eV, or −17 for Hf 5d. A shell may have gaps between its marks, so its centre is a mean and needn't be a level. Weight in a distant band can pull a mark far out, and the centre too.", "Densities of states are of both spins, and are converged to about 5%, except beside narrow peaks and in dips. Those at the Fermi level are averaged over about 0.1 eV, so beside a steep edge they take in its tail.", "The rest of the states lies in shells that aren't named, such as most elements' outer s, or in no orbital, as between the atoms. Most metals' empty p shells aren't projected on, so their neighbours' counts and shares take in part of that weight.", "These states are calculated without spin–orbit coupling, which would split Hf 5d.", "The remaining notes are on the crystal's structure and ground state.", "r²SCAN can give a metal moments that are too large, or that the real one lacks, and can choose the wrong order."], "structure": {"cell": {"a": 7.192}, "sites": [["Hf", "4a", 0, 0, 0], ["Ni", "4b", 0.5, 0.5, 0.5], ["Ni", "24d", 0, 0.25, 0.25]], "relaxed_in": "r²SCAN", "starting_structure": "a calculated one from the Alexandria database"}, "values": {"filled_shells": {"Hf 5d": {"electrons_per_atom": 3.4, "centre_eV": -3.53, "lower_mark_eV": -5.2, "upper_mark_eV": -1.1}, "Ni 3d": {"electrons_per_atom": 8.8, "centre_eV": -2.13, "lower_mark_eV": -3.9, "upper_mark_eV": -0.7}}, "states_at_the_fermi_level_per_eV_per_atom": 0.93, "mean_states_per_eV_per_atom_in_ranges_from_the_fermi_level": {"−1.5 to 0 eV": 1.79, "−0.3 to 0 eV": 1.02, "0 to 0.3 eV": 0.97, "0 to 1.5 eV": 0.5}, "shares_at_the_fermi_level_percent": {"Ni 3d": 89, "Hf 5d": 3, "the rest": 8}, "states_at_the_fermi_level_per_eV_per_atom_of_its_element": {"Hf 5d": 0.21, "Ni 3d": 0.95}}, "ground_state": {"method": "r²SCAN", "program": "our DFT code", "energy_above_hull_meV_per_atom": 127, "magnetic_order": "ferromagnetic"}, "notes_on_the_results": {"notes": ["Within 1.5 eV of the Fermi level the density of states, per eV and atom and averaged over about 0.1 eV, is highest (2.86) at the lower end of that range. Within 1.5 eV of the Fermi level it is lowest (0.25) at +1.15 eV."]}, "run_times": {"this_property": ["Our DFT code, r²SCAN single point with density of states (8 atoms, 9×9×9 k-mesh, 16×16×16 k-mesh for the density of states, spin-polarised): 34 s on 16 vCPUs (Intel Xeon)."]}}